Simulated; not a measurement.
{"material": "amorphous SiO₂/largely crystalline HfO₂ with an oxide layer of 50% La and 50% Ra", "family": "dipole layers between amorphous silica and largely crystalline hafnia", "design": {"dopant": "La", "codopant": "Ra", "share": 50}, "added_cations_1e14_per_cm2": {"La": 3.63, "Ra": 3.63}, "method": "Learned potentials made this structure. NEP89 quenched the two films, and PET-MAD relaxed them, and then, with every mass set to 25 u, melted the middle of the stack at 5000 K, held it at 3200 K for 4.5 ps, cooled it to 1400 K in 9 ps and then to 100 K, and relaxed it. r²SCAN at 500 eV (PAW, Γ point, dipole correction) then relaxed it for up to 12 steps, towards 0.12 eV/Å. Atoms tagged 0 stayed where the potentials put them, and those tagged 2 moved as one body. The undoped stacks' and crystalline oxides' values were calculated beforehand in the DFT code, with the same PAW files. A threshold shift is the vacuum step of a blank, which is the same stack with a layer of HfO₂, less this stack's.", "check_against_measurements": "This method missed its check: for six elements, differences between mean shifts were 0.32 V off, where 0.25 was allowed and predicting no change gives 0.44. That supports a large change's direction, and not its size. The other quantities are unchecked. No measured shift was compared for Ra.", "limits": "There is no silicon channel, gate metal or fixed charge, and the layer was put at the interface by hand. The potentials have no explicit long-range electrostatics. PET-MAD's energies favour large dipoles more than r²SCAN's do, so it probably exaggerates differences between layers. The slab's free faces can set its gap. The melt's height is fixed by an assumed volume for each oxide, which the added thickness mostly repeats.", "note": "This is one small glass. Its step scatters from glass to glass by 0.6 to 1.2 V, depending on the layer, so only the mean of many is a prediction. A state's shares are as the DFT code divides it among the atoms, and another division would give other shares.", "zero_of_the_shifts": "The blank only adds HfO₂ to HfO₂, which should shift nothing, yet its vacuum step lies 0.26 ± 0.05 V from that of the stack with no layer, for an unknown cause. So the zero of these shifts is unsure by about that much, and those from the blank were mostly more negative than the measured ones.", "threshold_shift_of_all_cells_V": {"mean": -1.103, "standard_error": 0.084, "cells": 127, "mean_from_the_stack_with_no_layer": -0.842}, "r2SCAN": {"vacuum_step_hafnia_less_silica_eV": -0.44, "slab_gap_eV": 4.189, "highest_filled_state_shares": {"O": 0.95, "Si": 0.0, "Hf": 0.05, "Ra": 0.0, "La": 0.0}, "lowest_empty_state_shares": {"O": 0.62, "Si": 0.07, "Hf": 0.1, "Ra": 0.07, "La": 0.14}, "threshold_shift_V": -0.706, "largest_force_left_eV_per_angstrom": 0.105, "dopants": {"La": {"effective_coordination_number": 4.89, "oxygen_bond_angstrom": 2.403, "share_of_its_oxygens_on_Si": 0.53, "share_of_its_oxygens_on_Hf": 0.53}, "Ra": {"effective_coordination_number": 6.69, "oxygen_bond_angstrom": 2.82, "share_of_its_oxygens_on_Si": 0.37, "share_of_its_oxygens_on_Hf": 0.7}}, "Si_O_Si_bridges": 42, "oxygens_on_one_Si": 12, "O_O_bonds": 0}, "structure_from_the_learned_potentials": {"cell_angstrom": [10.5, 10.5, 30.0], "elements": "O O O O O O O O O Si O O Si Si O Si Si Si O O O O O O O Si O O O O O Si O O O O O O O O O O Si Si Si O Si O O O Si O O O Si Si O O Si Si Si O Si O Si Si O O Si O Si Si O Hf O O Hf Hf Hf O O Hf Hf O O O O Hf O O O O Hf Hf Hf Hf Hf O O O O Hf Hf O O O Hf O Hf O O O Hf Hf O O Hf O O Hf O Hf O O O Hf Hf O O O O O O Hf O O O O O O O O O O O O O Ra O O Ra O La Ra O O La Ra O O La La", "tags": "011011101101010001010010001001110010000111001101111111010001000001001111211122121221111211221111112221122222122211212222221212211111221222121111111111111111111111", "positions_angstrom": [[2.528, 2.356, 8.038], [2.873, 8.276, 11.163], [0.616, 10.135, 10.475], [9.384, 2.866, 5.765], [3.017, 5.763, 13.261], [0.715, 4.903, 12.153], [9.273, 1.169, 16.081], [5.701, 1.542, 8.423], [3.002, 3.411, 12.128], [2.124, 7.185, 10.227], [9.777, 0.232, 6.035], [2.665, 5.692, 10.623], [1.121, 2.605, 8.812], [1.595, 0.775, 11.106], [4.651, 5.591, 5.495], [5.046, 5.304, 8.649], [5.757, 1.38, 6.81], [9.551, 10.03, 10.101], [10.267, 6.33, 7.85], [8.82, 0.853, 10.741], [6.161, 8.542, 8.153], [0.676, 4.146, 8.655], [4.118, 9.901, 12.862], [8.3, 8.687, 6.483], [2.06, 7.514, 8.636], [2.782, 2.344, 6.419], [3.127, 0.351, 10.667], [6.246, 7.569, 5.71], [6.214, 5.723, 7.618], [8.888, 8.921, 11.102], [0.585, 7.15, 10.776], [10.233, 5.9, 11.318], [2.756, 3.814, 5.731], [6.211, 10.37, 6.336], [6.154, 1.798, 11.089], [10.495, 1.789, 7.97], [9.468, 9.701, 8.489], [2.093, 6.323, 6.326], [4.251, 1.66, 6.197], [5.239, 9.116, 10.507], [1.184, 2.164, 10.352], [7.14, 7.248, 10.335], [6.706, 8.83, 6.656], [8.045, 3.649, 6.351], [3.895, 9.552, 11.304], [7.693, 2.886, 9.671], [3.29, 5.213, 6.314], [7.039, 7.726, 12.921], [1.502, 0.91, 12.706], [4.807, 6.678, 9.496], [3.574, 4.791, 14.484], [5.362, 4.02, 9.597], [8.192, 2.983, 12.375], [9.012, 6.493, 12.208], [1.117, 7.121, 7.365], [7.847, 2.097, 11.096], [1.428, 1.684, 5.77], [7.371, 4.934, 5.523], [9.78, 4.975, 8.617], [2.402, 4.861, 11.992], [6.162, 5.963, 6.012], [6.855, 2.518, 6.375], [9.676, 9.382, 6.918], [8.59, 4.231, 7.791], [10.389, 1.69, 6.339], [5.849, 7.919, 9.596], [3.717, 4.89, 7.844], [0.492, 8.458, 6.673], [7.993, 7.71, 11.65], [9.371, 5.197, 10.15], [6.088, 2.571, 9.598], [9.514, 10.13, 16.55], [3.608, 9.035, 24.505], [3.623, 3.936, 19.109], [7.134, 5.368, 20.808], [3.565, 5.294, 20.811], [1.859, 2.635, 24.075], [1.86, 7.884, 24.072], [1.649, 4.893, 16.589], [7.111, 6.594, 24.441], [0.862, 7.916, 19.254], [3.608, 5.22, 22.974], [5.359, 7.883, 24.073], [2.05, 5.28, 18.586], [0.24, 3.479, 16.707], [2.561, 7.851, 16.812], [8.705, 3.181, 18.914], [0.113, 10.47, 22.974], [4.829, 9.156, 17.539], [3.593, 5.561, 15.917], [0.107, 3.785, 24.498], [5.358, 9.35, 22.685], [1.909, 1.006, 20.358], [5.344, 1.74, 20.469], [4.97, 9.397, 19.576], [10.102, 2.155, 17.994], [4.664, 7.232, 16.789], [2.498, 0.073, 18.509], [0.11, 6.596, 24.441], [3.611, 1.345, 24.447], [1.86, 4.099, 22.683], [3.972, 0.839, 17.026], [1.438, 9.074, 17.779], [8.862, 9.354, 22.681], [1.862, 1.372, 22.493], [8.863, 6.625, 22.487], [8.859, 2.633, 24.068], [0.11, 9.037, 24.499], [8.89, 4.886, 19.969], [7.106, 3.784, 24.494], [5.356, 1.371, 22.487], [7.11, 1.344, 24.438], [5.366, 6.306, 20.254], [1.922, 6.55, 20.27], [5.359, 6.622, 22.489], [8.799, 6.079, 18.49], [5.358, 2.634, 24.068], [8.859, 4.102, 22.68], [8.865, 1.374, 22.485], [0.109, 5.219, 22.973], [1.862, 6.621, 22.489], [7.11, 10.467, 22.972], [0.173, 5.434, 20.774], [3.609, 3.786, 24.5], [1.049, 2.41, 19.235], [7.108, 5.219, 22.972], [3.609, 10.468, 22.978], [0.296, 0.013, 20.862], [3.539, 2.816, 17.451], [3.686, 7.768, 20.018], [3.765, 0.046, 20.857], [6.617, 0.035, 20.689], [1.862, 9.348, 22.681], [8.861, 7.886, 24.069], [6.313, 7.928, 19.692], [3.609, 6.594, 24.444], [0.11, 1.344, 24.444], [5.357, 4.1, 22.678], [2.799, 0.178, 15.503], [7.11, 9.035, 24.498], [3.423, 2.509, 20.48], [5.596, 3.473, 19.521], [4.828, 5.692, 18.392], [6.467, 6.656, 16.182], [8.183, 4.721, 14.889], [4.437, 8.025, 14.952], [0.527, 6.134, 15.712], [6.405, 9.587, 14.613], [5.21, 0.839, 18.691], [0.307, 9.263, 16.018], [6.424, 3.614, 16.866], [10.095, 10.474, 18.088], [6.971, 5.066, 13.215], [10.272, 2.772, 14.035], [2.376, 3.721, 14.857], [8.269, 9.129, 16.51], [3.664, 1.717, 13.646], [8.804, 8.862, 20.027], [4.994, 4.101, 14.158], [5.246, 1.392, 15.602], [2.402, 8.595, 14.487], [8.791, 6.678, 16.269]]}, "structure_after_r2SCAN": {"cell_angstrom": [10.5, 10.5, 30.0], "elements": "O O O O O O O O O Si O O Si Si O Si Si Si O O O O O O O Si O O O O O Si O O O O O O O O O O Si Si Si O Si O O O Si O O O Si Si O O Si Si Si O Si O Si Si O O Si O Si Si O Hf O O Hf Hf Hf O O Hf Hf O O O O Hf O O O O Hf Hf Hf Hf Hf O O O O Hf Hf O O O Hf O Hf O O O Hf Hf O O Hf O O Hf O Hf O O O Hf Hf O O O O O O Hf O O O O O O O O O O O O O Ra O O Ra O La Ra O O La Ra O O La La", "tags": "011011101101010001010010001001110010000111001101111111010001000001001111211122121221111211221111112221122222122211212222221212211111221222121111111111111111111111", "positions_angstrom": [[2.528, 2.356, 8.038], [2.894, 8.249, 11.154], [0.644, 10.136, 10.435], [9.384, 2.866, 5.765], [2.983, 5.666, 13.222], [0.721, 4.838, 12.09], [9.318, 0.847, 15.974], [5.701, 1.542, 8.423], [3.044, 3.365, 11.962], [2.128, 7.165, 10.223], [9.777, 0.232, 6.035], [2.677, 5.672, 10.573], [1.121, 2.605, 8.812], [1.642, 0.751, 11.076], [4.651, 5.591, 5.495], [5.046, 5.304, 8.649], [5.757, 1.38, 6.81], [9.571, 10.035, 10.096], [10.267, 6.33, 7.85], [8.785, 0.819, 10.716], [6.161, 8.542, 8.153], [0.676, 4.146, 8.655], [4.206, 9.839, 12.817], [8.3, 8.687, 6.483], [2.06, 7.514, 8.636], [2.782, 2.344, 6.419], [3.17, 0.318, 10.623], [6.246, 7.569, 5.71], [6.214, 5.723, 7.618], [8.985, 8.88, 11.066], [0.596, 7.114, 10.77], [10.231, 5.866, 11.314], [2.756, 3.814, 5.731], [6.211, 10.37, 6.336], [6.115, 1.76, 11.067], [10.495, 1.789, 7.97], [9.468, 9.701, 8.489], [2.093, 6.323, 6.326], [4.251, 1.66, 6.197], [5.268, 9.111, 10.47], [1.197, 2.138, 10.333], [7.183, 7.26, 10.333], [6.706, 8.83, 6.656], [8.045, 3.649, 6.351], [3.932, 9.523, 11.269], [7.687, 2.87, 9.689], [3.29, 5.213, 6.314], [7.144, 7.87, 12.926], [1.598, 0.862, 12.666], [4.835, 6.671, 9.505], [3.628, 4.646, 14.363], [5.356, 4.006, 9.562], [8.16, 2.871, 12.424], [9.043, 6.492, 12.219], [1.117, 7.121, 7.365], [7.814, 2.067, 11.118], [1.428, 1.684, 5.77], [7.371, 4.934, 5.523], [9.78, 4.975, 8.617], [2.402, 4.795, 11.919], [6.162, 5.963, 6.012], [6.855, 2.518, 6.375], [9.676, 9.382, 6.918], [8.59, 4.231, 7.791], [10.389, 1.69, 6.339], [5.888, 7.906, 9.6], [3.717, 4.89, 7.844], [0.492, 8.458, 6.673], [8.049, 7.724, 11.641], [9.356, 5.194, 10.138], [6.086, 2.563, 9.609], [9.679, 9.838, 16.44], [3.849, 8.845, 24.346], [3.904, 3.808, 19.038], [7.356, 5.131, 20.672], [3.818, 5.121, 20.68], [2.1, 2.444, 23.915], [2.101, 7.694, 23.913], [1.876, 4.456, 16.582], [7.352, 6.404, 24.282], [1.121, 7.706, 19.057], [3.849, 5.03, 22.815], [5.6, 7.693, 23.914], [2.29, 5.083, 18.504], [0.43, 3.082, 16.605], [2.876, 7.749, 16.656], [8.836, 2.946, 18.773], [0.354, 10.28, 22.814], [5.287, 8.738, 17.391], [3.7, 5.327, 15.83], [0.348, 3.595, 24.339], [5.599, 9.16, 22.526], [2.116, 0.802, 20.209], [5.538, 1.476, 20.278], [5.216, 9.165, 19.357], [10.199, 1.847, 17.892], [4.88, 6.942, 16.58], [2.703, -0.127, 18.368], [0.351, 6.406, 24.282], [3.852, 1.155, 24.288], [2.101, 3.909, 22.524], [3.973, 0.93, 16.902], [1.659, 8.888, 17.588], [9.103, 9.164, 22.522], [2.102, 1.182, 22.334], [9.104, 6.435, 22.328], [9.1, 2.442, 23.908], [0.351, 8.847, 24.339], [9.118, 4.609, 19.877], [7.348, 3.593, 24.335], [5.597, 1.181, 22.328], [7.352, 1.154, 24.279], [5.631, 6.16, 20.135], [2.144, 6.368, 20.111], [5.6, 6.432, 22.33], [9.012, 5.827, 18.436], [5.599, 2.443, 23.909], [9.1, 3.912, 22.52], [9.106, 1.184, 22.326], [0.35, 5.029, 22.813], [2.103, 6.431, 22.33], [7.351, 10.277, 22.813], [0.409, 5.23, 20.632], [3.85, 3.596, 24.341], [1.107, 2.146, 19.159], [7.349, 5.029, 22.813], [3.85, 10.278, 22.819], [0.543, -0.23, 20.732], [3.456, 2.822, 17.323], [3.936, 7.577, 19.877], [4.011, -0.144, 20.685], [6.83, -0.136, 20.464], [2.103, 9.158, 22.522], [9.102, 7.696, 23.91], [6.586, 7.761, 19.67], [3.85, 6.404, 24.285], [0.351, 1.154, 24.285], [5.598, 3.91, 22.519], [2.927, 0.009, 15.476], [7.351, 8.845, 24.339], [3.613, 2.324, 20.302], [5.825, 3.205, 19.33], [5.127, 5.505, 18.266], [6.641, 6.235, 15.836], [8.529, 4.614, 14.858], [4.666, 7.703, 14.727], [0.791, 5.819, 15.819], [6.519, 9.584, 14.811], [5.311, 0.633, 18.436], [0.455, 8.974, 15.84], [6.711, 3.45, 16.772], [10.325, 10.191, 17.944], [6.977, 5.351, 13.564], [10.31, 2.658, 13.963], [2.509, 3.489, 14.701], [8.465, 8.802, 16.506], [3.811, 1.68, 13.452], [9.082, 8.553, 19.889], [5.048, 4.026, 13.946], [5.264, 1.434, 15.492], [2.658, 8.445, 14.343], [9.128, 6.439, 16.224]]}, "run_times": ["melt and quench of 2 cells with the learned potential PET-MAD, 64 runs (162 atoms): 2,928 to 5,736 s each on 4 vCPUs (AMD EPYC, Intel Xeon).", "r²SCAN relaxation, 128 runs (162 atoms): 255 to 2,929 s each on 16 vCPUs (AMD EPYC, Intel Xeon).", "HSE06 single point, 4 runs (162 atoms): 498 to 577 s each on 16 vCPUs (AMD EPYC)."]}